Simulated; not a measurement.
{"formula": "Ba2Sr3In5Sn", "space_group": "P-6m2", "property": "electric field gradients and quadrupole couplings", "method": {"name": "r²SCAN", "program": "dft", "known_error": "In our tests on 74 crystals, 83 quadrupole couplings of various elements lay typically 10% from the measured ones, and within 25% four times in five, though small ones can be far off."}, "notes": ["The gradients are for atoms at rest. Vzz is the tensor's principal value of largest size. A coupling is the size of eQVzz/h, for the isotope's tabulated quadrupole moment Q (Stone, IAEA, INDC(NDS)-0833, 2021). A site's number counts its element's sites in the structure's order.", "Spin–orbit coupling is left out, which can move the gradients at and beside In and Sn. In our tests it moved some heavy elements' by next to nothing, and Bi's in Bi₂Se₃ by over half."], "caution": "Some of these results are doubtful; see the notes after them.", "values": {"sites": {"Ba": {"Vzz_1e21_V_per_m2": -0.52, "asymmetry": 0.0, "isotope": "137Ba", "quadrupole_coupling_size_MHz": 2.97, "highest_NQR_line_MHz": 1.48}, "Sr1": {"Vzz_1e21_V_per_m2": -4.45, "asymmetry": 0.0, "isotope": "87Sr", "quadrupole_coupling_size_MHz": 32.8, "highest_NQR_line_MHz": 5.47}, "Sr2": {"Vzz_1e21_V_per_m2": null}, "In1": {"Vzz_1e21_V_per_m2": -3.13, "asymmetry": 0.0, "Vzz_axis": "along c", "isotope": "115In", "quadrupole_coupling_size_MHz": 58.4, "highest_NQR_line_MHz": 9.73}, "In2": {"Vzz_1e21_V_per_m2": -6.02, "asymmetry": 0.82, "Vzz_axis": "along c", "isotope": "115In", "quadrupole_coupling_size_MHz": 112, "highest_NQR_line_MHz": 17.7}, "Sn": {"Vzz_1e21_V_per_m2": 1.59, "asymmetry": 0.0}}}, "structure": {"cell": {"a": 6.21, "c": 11.251}, "sites": [["Ba", "2g", 0, 0, 0.1944], ["Sr", "1c", "1/3", "2/3", 0], ["Sr", "2i", "2/3", "1/3", 0.3241], ["In", "2h", "1/3", "2/3", 0.2958], ["In", "3k", 0.1589, 0.8411, 0.5], ["Sn", "1e", "2/3", "1/3", 0]], "relaxed_in": "r²SCAN", "starting_structure": "a calculated one from the Open Quantum Materials Database"}, "ground_state": {"method": "r²SCAN", "program": "dft", "energy_above_hull_meV_per_atom": 68, "magnetic_order": "none"}, "notes_on_the_results": {"notes": ["In 10²¹ V/m², Vzz comes out as −0.21 (asymmetry 0.00) at Sr2. That isn't given as a value, since it changes much with the k-points.", "By Löwdin's projections, In1's p orbital along the axis of Vzz holds 0.78 electrons, and the two across it 0.75 each on average; In2's p orbital along the axis of Vzz holds 0.76 electrons, and the two across it 0.69 each on average. These counts move charge from anions to cations, so they compare only between sites with like neighbours, and to about 0.03 electron. In our tests an imbalance of under 0.2 electron followed the gradient poorly.", "At Ba, Sr1 and Sn, a coarser mesh of k-points may change the gradient by up to a quarter, or by 0.04 × 10²¹ V/m² where it is small.", "Where the asymmetry is near 1, Vzz's sign and axis say little."]}, "run_times": {"this_property": ["r²SCAN single point with electric field gradients (11 atoms, 600 k-points): 15 s on 16 vCPUs (AMD EPYC).", "r²SCAN single point with electric field gradients (11 atoms, 320 k-points): 27 s on 4 vCPUs (AMD EPYC).", "r²SCAN single point (11 atoms, 320 k-points): 42 s on 4 vCPUs (AMD EPYC).", "Together these used 8.6 vCPU-minutes."]}}